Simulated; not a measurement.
{"formula": "Y3Si2O8Cl", "space_group": "Pnma", "property": "electric field gradients and quadrupole couplings", "method": {"name": "r²SCAN", "program": "dft", "known_error": "In our tests on 74 crystals, 83 quadrupole couplings of various elements lay typically 10% from the measured ones, and within 25% four times in five, though small ones can be far off."}, "notes": ["The gradients are for atoms at rest. Vzz is the tensor's principal value of largest size. A coupling is the size of eQVzz/h, for the isotope's tabulated quadrupole moment Q (Stone, IAEA, INDC(NDS)-0833, 2021). A site's number counts its element's sites in the structure's order.", "The remaining notes are on the crystal's structure and ground state.", "The gap in r²SCAN is typically 20 to 30% too narrow, by our tests."], "caution": "Some of these results are doubtful; see the notes after them.", "structure": {"cell": {"a": 6.854, "b": 17.755, "c": 6.182}, "sites": [["Y", "4c", 0.2074, 0.25, 0.1163], ["Y", "8d", 0.0136, 0.5903, 0.3725], ["Si", "8d", 0.0225, 0.5997, 0.8785], ["O", "8d", 0.0112, 0.5306, 0.7098], ["O", "8d", 0.0331, 0.6759, 0.725], ["O", "8d", 0.1684, 0.1178, 0.9689], ["O", "8d", 0.1961, 0.5947, 0.0537], ["Cl", "4c", 0.4591, 0.25, 0.7622]], "relaxed_in": "r²SCAN", "starting_structure": "a measured one from the Crystallography Open Database"}, "values": {"sites": {"Y1": {"Vzz_1e21_V_per_m2": 13.0, "asymmetry": 0.13}, "Y2": {"Vzz_1e21_V_per_m2": -8.93, "asymmetry": 0.83}, "Si": {"Vzz_1e21_V_per_m2": 2.49, "asymmetry": 0.87}, "O1": {"Vzz_1e21_V_per_m2": 5.06, "asymmetry": 0.4, "isotope": "17O", "quadrupole_coupling_size_MHz": 3.13, "highest_NQR_line_MHz": 0.912}, "O2": {"Vzz_1e21_V_per_m2": 2.99, "asymmetry": 0.25, "isotope": "17O", "quadrupole_coupling_size_MHz": 1.85, "highest_NQR_line_MHz": 0.548}, "O3": {"Vzz_1e21_V_per_m2": 3.96, "asymmetry": 0.76, "isotope": "17O", "quadrupole_coupling_size_MHz": 2.45, "highest_NQR_line_MHz": 0.674}, "O4": {"Vzz_1e21_V_per_m2": 4.37, "asymmetry": 0.62, "isotope": "17O", "quadrupole_coupling_size_MHz": 2.71, "highest_NQR_line_MHz": 0.763}, "Cl": {"Vzz_1e21_V_per_m2": -6.46, "asymmetry": 0.65, "Vzz_axis": "at 87° to its shortest bond (to Y)", "isotope": "35Cl", "quadrupole_coupling_size_MHz": 12.8, "highest_NQR_line_MHz": 6.82}}}, "ground_state": {"method": "r²SCAN", "program": "dft", "energy_above_hull_meV_per_atom": 0, "magnetic_order": "none"}, "notes_on_the_results": {"notes": ["By Löwdin's projections, Cl's p orbital along the axis of Vzz holds 1.90 electrons, and the two across it 1.79 each on average. These counts move charge from anions to cations, so they compare only between sites with like neighbours, and to about 0.03 electron. In our tests an imbalance of under 0.2 electron followed the gradient poorly.", "Where the asymmetry is near 1, Vzz's sign and axis say little.", "The remaining notes are on the crystal's structure and ground state.", "Learned potentials relaxed some other structures of this formula and put them higher, and DFT didn't calculate them, so one may still be lower."]}, "run_times": {"this_property": ["r²SCAN single point with electric field gradients (56 atoms, 60 k-points): 20 s on 16 vCPUs (AMD EPYC).", "r²SCAN single point (56 atoms, 60 k-points): 37 s on 16 vCPUs (AMD EPYC).", "Together these used 15 vCPU-minutes."]}}